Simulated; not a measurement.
{"material": "Ru(0001) on GaN(10−10) (wurtzite structure)", "family": "metal films on covalent crystals", "design": {"metal": "Ru(0001)", "substrate": "GaN(10-10)"}, "interface": "Ru(0001) on GaN(10−10) (wurtzite structure)", "metal_structure": "hcp", "model": "A clean film on a clean face, at 0 K. It is strained to a common cell with at least six of its atoms to a layer, and never to a smaller one or a multiple of that, even where the two lattices match, so it usually meets the face at many different sites. The work of adhesion is the work to part them, or twice the metal's surface energy if that is less. The contact angle follows from it by the Young–Dupré equation.", "method": "r²SCAN+rVV10 with PAW at 450 eV, in the DFT code. The learned potential PET-MAD searched for the face's reconstruction and the film's placing, and DFT relaxed the lowest that it found, with the ceramic's lower half held and the film's outer layers rigid. There is no dipole correction. Each material's crystal and surface energy, and an insulator's band edges, were calculated once beforehand, and aren't among this design's timed runs.", "check_against_measurements": {"summary": "This method failed its check. The work of adhesion was compared with published wetting, mostly read at second hand. Nearly all is of liquid drops, whose works were divided by 0.78, the median ratio of the liquids' measured tensions to the calculated surface energies. On 27 pairs, changes were 0.65 J/m² off, where 0.45 was allowed and predicting none gives 0.61, and the values were 0.7 J/m² too high on average, perhaps because the measured faces were oxidised. Changes of metal on one crystal were 0.44 off, against 0.70, and changes of crystal 0.92, against 0.36. The angle was not scored, and the height and the barrier are unchecked. Only six of the listed crystals were compared, and no film of Sb, Bi or a compound.", "properties": {}}, "work_of_adhesion_J_per_m2": 2.55, "work_to_part_J_per_m2": 2.55, "work_to_part_before_sides_relax_J_per_m2": 3.36, "work_to_part_by_PET_MAD_J_per_m2": 1.92, "given_back_as_sides_relax_J_per_m2": {"film": 0.13, "ceramic": 0.68}, "contact_angle_degrees": 102, "metal_surface_energy_J_per_m2": 3.24, "ceramic_surface_energy_mean_of_both_faces_J_per_m2": 2.07, "first_layer_above_highest_ceramic_atom_angstrom": 2.01, "first_layer_to_nearest_ceramic_atom": {"Ru–Ga": {"least_angstrom": 2.44, "mean_angstrom": 2.79, "film_atoms": 8, "film_atoms_near_the_least": 4, "near_means_within_angstrom": 0.35}, "Ru–N": {"least_angstrom": 2.2, "mean_angstrom": 2.72, "film_atoms": 8, "film_atoms_near_the_least": 4, "near_means_within_angstrom": 0.35}}, "in_the_top_angstrom_of_a_cell_of_the_bare_face": "2 N and 2 Ga", "area_angstrom2": 49.3, "film_principal_strains": [0.0204, -0.0405], "angle_as_laid_between_film_shortest_in_plane_bond_and_face_shortest_repeat_degrees": 28.5, "k_mesh": [5, 3, 1], "electron_barrier_with_HSE06_edges_eV": 1.45, "ceramic_HSE06_gap_on_its_mesh_eV": 3.25, "barrier_range_over_the_middle_atoms_eV": 0.5, "barrier_definition": "The bulk's HSE06 conduction edge, lined up on the electrostatic potential at the slab's middle atoms, less the slab's r²SCAN+rVV10 Fermi level. The range is the span of those atoms' line-ups. That span is between single sites of a thin, relaxed slab, and isn't the mean's error. In 173 test designs the innermost atoms alone moved the mean by at most about 0.25 eV.", "bulk_HSE06_and_r2SCAN_edges_seconds_on_16_CPUs": 12, "structure_relaxed_by_PET_MAD": {"cell_angstrom": [[0.0, 5.173, 0.0], [-9.529, 0.0, 0.0], [0.0, 0.0, 26.006]], "elements": ["Ga", "Ga", "Ga", "N", "N", "N", "Ga", "Ga", "Ga", "N", "N", "N", "Ga", "Ga", "Ga", "N", "N", "N", "Ga", "Ga", "Ga", "N", "N", "N", "Ga", "Ga", "Ga", "N", "N", "N", "Ga", "Ga", "Ga", "N", "N", "N", "Ru", "Ru", "Ru", "Ru", "Ru", "Ru", "Ru", "Ru", "Ru", "Ru", "Ru", "Ru", "Ru", "Ru", "Ru", "Ru", "Ru", "Ru", "Ru", "Ru", "Ru", "Ru", "Ru", "Ru", "Ru", "Ru", "Ru", "Ru", "Ru", "Ru", "Ru", "Ru"], "positions_angstrom": [[-6.354, 0.158, 5.717], [-3.177, 0.158, 5.717], [-0.001, 0.158, 5.717], [-6.354, 1.953, 5.5], [-3.178, 1.953, 5.5], [-0.002, 1.953, 5.5], [-4.766, 2.57, 6.298], [-1.59, 2.57, 6.298], [-7.942, 2.57, 6.298], [-4.765, 4.512, 6.34], [-1.589, 4.512, 6.34], [-7.942, 4.512, 6.34], [-4.764, 0.008, 8.232], [-1.588, 0.008, 8.232], [-7.941, 0.008, 8.232], [-4.764, 1.957, 8.232], [-1.588, 1.957, 8.232], [-7.941, 1.957, 8.232], [-6.352, 2.585, 9.105], [-3.176, 2.586, 9.099], [-0.0, 2.587, 9.097], [-6.353, 4.539, 9.154], [-3.169, 4.537, 9.145], [-0.009, 4.536, 9.138], [-6.359, 5.175, 11.041], [-3.166, 5.164, 11.023], [-0.014, 5.166, 11.014], [-6.352, 1.945, 10.945], [-3.179, 1.94, 10.929], [-0.004, 1.941, 10.926], [-4.773, 2.58, 11.863], [-1.592, 2.481, 11.857], [-7.933, 2.584, 11.846], [-4.739, 4.534, 11.928], [-1.582, 4.581, 12.058], [-7.98, 4.533, 11.918], [-8.77, 7.245, 14.166], [-8.595, 4.668, 14.026], [-6.344, 6.0, 14.175], [-3.911, 7.233, 14.179], [-6.349, 3.349, 14.181], [-4.122, 4.671, 14.013], [-11.113, 5.926, 14.003], [-11.091, 3.456, 14.107], [-9.59, 5.934, 16.197], [-9.564, 3.396, 16.199], [-7.186, 4.677, 16.22], [-4.79, 5.955, 16.211], [-7.22, 7.258, 16.223], [-4.783, 3.377, 16.209], [-11.992, 4.692, 16.195], [-11.877, 7.263, 16.195], [-8.749, 7.258, 18.378], [-8.749, 4.672, 18.378], [-6.367, 5.965, 18.378], [-3.985, 7.258, 18.378], [-6.367, 3.378, 18.378], [-3.985, 4.672, 18.378], [-11.132, 5.965, 18.378], [-11.132, 3.378, 18.378], [-9.543, 5.965, 20.506], [-9.543, 3.378, 20.506], [-7.161, 4.672, 20.506], [-4.779, 5.965, 20.506], [-7.161, 7.258, 20.506], [-4.779, 3.378, 20.506], [-11.926, 4.672, 20.506], [-11.926, 7.258, 20.506]]}, "structure_relaxed_by_DFT": {"cell_angstrom": [[0.0, 5.173, 0.0], [-9.529, 0.0, 0.0], [0.0, 0.0, 26.006]], "elements": ["Ga", "Ga", "Ga", "N", "N", "N", "Ga", "Ga", "Ga", "N", "N", "N", "Ga", "Ga", "Ga", "N", "N", "N", "Ga", "Ga", "Ga", "N", "N", "N", "Ga", "Ga", "Ga", "N", "N", "N", "Ga", "Ga", "Ga", "N", "N", "N", "Ru", "Ru", "Ru", "Ru", "Ru", "Ru", "Ru", "Ru", "Ru", "Ru", "Ru", "Ru", "Ru", "Ru", "Ru", "Ru", "Ru", "Ru", "Ru", "Ru", "Ru", "Ru", "Ru", "Ru", "Ru", "Ru", "Ru", "Ru", "Ru", "Ru", "Ru", "Ru"], "positions_angstrom": [[-6.354, 0.158, 5.717], [-3.177, 0.158, 5.717], [-0.001, 0.158, 5.717], [-6.354, 1.953, 5.5], [-3.178, 1.953, 5.5], [-0.002, 1.953, 5.5], [-4.766, 2.57, 6.298], [-1.59, 2.57, 6.298], [-7.942, 2.57, 6.298], [-4.765, 4.512, 6.34], [-1.589, 4.512, 6.34], [-7.942, 4.512, 6.34], [-4.764, 0.008, 8.232], [-1.588, 0.008, 8.232], [-7.941, 0.008, 8.232], [-4.764, 1.957, 8.232], [-1.588, 1.957, 8.232], [-7.941, 1.957, 8.232], [-6.352, 2.583, 9.104], [-3.177, 2.584, 9.097], [-0.001, 2.586, 9.093], [-6.352, 4.537, 9.141], [-3.169, 4.535, 9.139], [-0.008, 4.535, 9.133], [-6.356, 5.18, 11.019], [-3.169, 5.166, 11.022], [-0.009, 5.168, 11.014], [-6.353, 1.945, 10.929], [-3.179, 1.939, 10.914], [-0.006, 1.941, 10.908], [-4.775, 2.579, 11.86], [-1.592, 2.467, 11.859], [-7.938, 2.585, 11.842], [-4.748, 4.531, 11.905], [-1.582, 4.595, 12.061], [-7.964, 4.534, 11.888], [-8.762, 7.235, 14.13], [-8.6, 4.657, 14.0], [-6.335, 5.969, 14.124], [-3.919, 7.219, 14.145], [-6.344, 3.35, 14.123], [-4.095, 4.663, 14.001], [-11.122, 5.904, 13.943], [-11.086, 3.436, 14.099], [-9.581, 5.942, 16.164], [-9.549, 3.37, 16.167], [-7.193, 4.663, 16.169], [-4.783, 5.953, 16.157], [-7.204, 7.247, 16.134], [-4.782, 3.367, 16.148], [-11.969, 4.683, 16.163], [-11.899, 7.247, 16.156], [-8.749, 7.25, 18.287], [-8.749, 4.664, 18.287], [-6.367, 5.957, 18.287], [-3.985, 7.25, 18.287], [-6.367, 3.37, 18.287], [-3.985, 4.664, 18.287], [-11.131, 5.957, 18.287], [-11.131, 3.37, 18.287], [-9.543, 5.957, 20.415], [-9.543, 3.37, 20.415], [-7.161, 4.664, 20.415], [-4.779, 5.957, 20.415], [-7.161, 7.25, 20.415], [-4.779, 3.37, 20.415], [-11.925, 4.664, 20.415], [-11.925, 7.25, 20.415]]}, "notes_on_the_results": {"warnings": ["The ceramic's top, from which the height is taken, is at its highest N, and 0.22 Å above the bare face's. Of the atoms in its outer 1 Å, 1 of 6 N has risen by 0.22 Å and 3 of 6 Ga have risen by 0.24 to 0.25 Å. The rest have kept their heights within 0.1 Å."]}, "run_times": ["search of a film's placings with PET-MAD (68 atoms): 52 s on 16 vCPUs (AMD EPYC).", "r²SCAN+rVV10 relaxation of a slab, 5 runs (32 to 68 atoms): 37 to 173 s each on 16 vCPUs (AMD EPYC, Intel Xeon).", "r²SCAN+rVV10 levels of a slab (68 atoms): 45 s on 16 vCPUs (AMD EPYC)."]}